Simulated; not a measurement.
{"property": "binding of a point defect to a dislocation", "host": "AlSb", "host_structure": "zinc-blende", "dislocation": "30° Shockley partial", "burgers_vector": "1/6⟨112⟩, 2.52 Å long", "line": "⟨110⟩", "glide_plane": "{111}", "core": "Al core", "form": "glide set, with its core atoms paired along the line", "defect": "interstitial H", "series": ["Interstitials at the 30° Shockley partial (Al core) in AlSb, by defect", "Interstitial H at the dislocations of AlSb, by dislocation"], "definition": "The defect's energy in the perfect crystal less that at its best place found at the core, each over the same cell without it, so that a positive value means attraction. The defect is defined by the atoms added and removed, and may take any shape. The main value has the Fermi level at the middle of each method's own gap, and on each side the charge that HSE06 makes stable there, among those found. The cores' own bands keep their filling.", "cell": "A periodic cell of 576 atoms, 17.5 Å long along the line, has two straight dislocations of opposite sign, joined by a ribbon of intrinsic stacking fault. Each lies 21 Å from the nearest other, and the cell was strained to cancel its mean stress, except along the line. The two cores are chemically unlike, and can carry opposite charges, which shifts each one's electrostatic potential. One dislocation takes the defect.", "method": "Plane-wave PAW DFT in our DFT code, at 0 K, with no vibrations or spin–orbit coupling. Every run has a cutoff of 330 eV (the middle of its fade, and below the program's default for many elements), with our DFT code's larger frozen core for Sb, and Gaussian smearing of 0.01 eV. r²SCAN relaxed the structures, at its own lattice. The values in HSE06 and a dielectric-dependent r²SCAN hybrid (9.7% exact exchange, which is 1/ε∞ in r²SCAN) are single points on those. Each supercell's energy follows our DFT code's search for lower electronic states, magnetic ones included. The reference is a perfect supercell of 576 atoms with the same length along the line. Forces are under 0.02 eV/Å, at the k-point (¼, ¼, ¼). Charged cells have Kumagai and Oba's correction, with r²SCAN's static permittivity (a mean of 11.6), and the two cells are aligned by the potential at the atoms farthest from the cores. A charge counts only where our own test finds its carriers bound to the defect, and not spread through the cell or along a core. A carrier that only a hybrid's own relaxation would trap is missed.", "search": "At the core the learned potential PET-MAD made 96 relaxations, from unlike hollows and other places and from random leaps. At each charge of the main search another learned potential relaxed 76 starts. DFT relaxed 11 structures: the lowest of those, and at other charges its own lowest. The perfect crystal was searched likewise, with 14 in DFT.", "known_errors": "This kind of calculation missed its small check against measurements. In Si, r²SCAN binds neutral O 44% and neutral B 90% more strongly than measured, and neutral Au 53% more weakly, though measurements average over sites. A weaker check of sites, mostly against images of nitride alloys, passed with 9 of 10: in eight cases in GaN, AlN and diamond (four from one experiment) r²SCAN puts the solute on the observed side of the core, as its size alone would, and in GaN it picks the dislocation that gathers more Al, but not the one that gathers more Mg. Binding energies in other hosts, and the charge levels, are unchecked. In 15 repeats, a cell with 1.8 times the atoms changed r²SCAN's binding by 0.025 eV (3%) on average, and by up to 0.08 eV (20%) for a charged dopant in GaAs. In 5, a longer line changed it by 0.016 eV (1%) on average. In 29 random cases, two searches from different seeds, one twice as wide and neither with exchanges of atoms, gave main values within 0.05 eV in 25. For a vacancy and an interstitial in SiC they differed by 0.6 and 0.7 eV (19 and 66%). In 6 cases the energy at some charge differed by over 0.1 eV, so the other charges and the levels are less sure. On 67 bindings in 14 semiconductors, r²SCAN in VASP differed by 0.024 eV (2%) on average, and at most by 0.18 eV (43%), for Cu in InP. That leaves out five in which VASP ended in another spin state, and those in which it gave no value. In 58 tests of r²SCAN, PBEsol and RPBE on small cells, these settings gave forces within 0.5% of those at 600 eV with the default cores.", "doubts": ["A charged defect's binding here includes the electrostatic potential of a charged line, which depends on the distance to the other core, and in a real crystal on its screening."], "charge": {"at_the_core": 1, "in_the_perfect_crystal": -1}, "binding_energy_eV": {"r²SCAN": 1.25, "HSE06": 1.34, "dielectric-dependent r²SCAN hybrid": 1.36}, "agreement": "All find attraction. They span 0.11 eV, or 8% of their mean size.", "by_charge": {"+3": {"r²SCAN at the core": "not calculated", "r²SCAN in the perfect crystal": "leaves holes in a band"}, "+2": {"r²SCAN at the core": "leaves holes in a band", "r²SCAN in the perfect crystal": "not calculated"}, "+1": {"r²SCAN at the core": "2 Al at 1.72 Å, 0.0 μB", "r²SCAN in the perfect crystal": "1 Sb + 1 Al at 1.77–1.78 Å, 0.0 μB", "binding_eV": {"r²SCAN": 1.81, "HSE06": 1.76}}, "0": {"r²SCAN at the core": "2 Al at 1.77–1.88 Å, 1.0 μB, and metastable, as freeing carriers to a band gains 0.79 eV", "r²SCAN in the perfect crystal": "1 Al + 1 Sb at 1.64–2.03 Å, 1.0 μB"}, "−1": {"r²SCAN at the core": "2 Al at 1.83 Å, 0.0 μB", "r²SCAN in the perfect crystal": "2 Al at 1.84 Å, 0.0 μB", "binding_eV": {"r²SCAN": 0.14, "HSE06": 0.13}}, "−3": {"r²SCAN at the core": "changes the other dislocation's bonds, probably by passing carriers to it", "r²SCAN in the perfect crystal": "leaves electrons in a band"}}, "charge_levels": {"about": "Transitions between the charges that count, in eV above the perfect crystal's valence edge, so with no shallow, hydrogen-like ones. HSE06 has only the charges that r²SCAN makes stable, or nearly so, in or near its gap, at the core or in the crystal. The core's are given only within the window in which the clean core stays neutral, as judged by the clean array's bands and by opening a bond to trap two carriers.", "r²SCAN": {"crystal's_gap": 1.52, "in_the_perfect_crystal": {"+1/−1": 0.48}, "window": [0.14, 1.0], "at_the_core": "none found", "binding_eV_with_the_Fermi_level_at_the_window's_ends": [1.81, 0.77]}, "HSE06": {"crystal's_gap": 1.79, "in_the_perfect_crystal": {"+1/−1": 0.69}, "window": [0.28, 1.35], "at_the_core": "none found", "binding_eV_with_the_Fermi_level_at_the_window's_ends": [1.76, 0.43]}}, "by_place": {"about": "r²SCAN's binding at each unlike place that it relaxed, with the charge +1 there and in the perfect crystal.", "columns": ["x from the core's middle (Å)", "y", "the clean site's volume (% over the crystal's)", "nearest atoms", "binding (eV)"], "rows": [[0.1, 0.6, -1.0, "2 Al at 1.72 Å", 1.81], [-0.4, 0.7, 1.9, "1 Al at 1.59 Å", 0.96], [-0.7, 0.0, 1.5, "1 Sb + 1 Al at 1.78–1.93 Å", 0.47], [-1.0, -3.6, 3.4, "1 Sb + 1 Al at 1.81–1.91 Å", 0.34], [-1.6, -5.8, 2.5, "2 Al at 1.73–1.91 Å", -0.12]]}, "structures_in_r²SCAN": {"about": "Of the main states. Atoms are given in Å from the guest, with z along the line, and at the core y normal to {111}. The crystal's nearest neighbours are 2.68 Å apart. An interstitial's clean site is the six nearest atoms of the clean cell. A Löwdin charge depends on its basis, and suits only a comparison of the two places.", "clean_core": {"period_ang": 8.74, "in_8.74_ang_of_line": {"rings_of_3_4_5_or_7_atoms": {"5": 3}, "atoms_without_their_four_usual_neighbours": {"Al bonded to 1 Al and 3 Sb": 2}}, "shortest_and_longest_bonds_ang": {"Al–Sb": [2.63, 2.77], "Al–Al": [2.62, 2.62]}, "least_and_greatest_bond_angle_deg": [86, 129]}, "at_the_core": {"ang_from_the_core's_middle": 0.6, "side": "the extra half-plane's (compressed)", "clean_site's_Voronoi_volume_percent_over_the_crystal's": -1.0, "electron's_potential_energy_at_the_clean_site_over_the_far_atoms'_eV": 0.46, "nearest_atoms": "2 Al at 1.72 Å", "host_atoms_that_moved_over_0.3_bonds": 0, "Lowdin_charge_e": -0.21, "moment_added_to_the_cell_muB": 0.0, "charge_correction_eV": 0.06, "atoms": ["H 0.00 0.00 0.00", "Al 0.05 -0.03 1.72", "Al -0.04 -0.02 -1.72", "Sb 2.37 -1.24 1.78", "Sb -2.36 -1.23 -1.80", "Sb 0.00 2.57 -2.13", "Sb 0.04 2.55 2.23", "Sb -2.19 -1.18 2.57", "Sb 2.18 -1.19 -2.58", "Al -3.57 -0.31 0.40", "Al 3.58 -0.31 -0.42", "Al -1.24 3.42 0.08", "Sb -3.67 2.37 0.25", "Sb 3.73 2.37 -0.18", "Al -1.98 -3.86 -1.39", "Al 1.98 -3.89 1.33", "Al 2.55 3.35 2.04", "Sb -0.60 -4.68 0.86", "Al 2.53 3.35 -2.33"]}, "in_the_perfect_crystal": {"nearest_atoms": "2 Al at 1.84 Å", "host_atoms_that_moved_over_0.3_bonds": 0, "Lowdin_charge_e": -0.22, "moment_added_to_the_cell_muB": 0.0, "charge_correction_eV": 0.06, "atoms": ["H 0.00 0.00 0.00", "Al -0.11 1.82 0.20", "Al 0.83 -0.83 -1.42", "Sb 1.21 1.70 -2.08", "Al -2.76 -1.15 0.30", "Al 1.13 -1.15 2.56", "Sb -1.51 -2.03 -1.88", "Sb 2.39 -2.03 0.38", "Sb -2.76 1.51 0.29", "Sb 1.14 1.51 2.53", "Sb -1.42 -2.01 2.47"]}}, "run_times": ["r²SCAN relaxation of the host alone in the dipole's cell, with a search for lower electronic states, in our DFT code (576 atoms): 37 s on one H100.", "a search of a defect's sites and shapes, with the learned potential PET-MAD, 2 runs (576 atoms): 290 to 360 s each on 16 vCPUs (AMD EPYC).", "r²SCAN relaxation of the defect in the dipole's cell, with a search for lower electronic states, in our DFT code, 11 runs (577 atoms): 36 to 220 s each on one H100.", "relaxations with a learned potential, and not DFT, 11 runs (577 atoms): 14 to 28 s each on one shared H100.", "r²SCAN relaxation of the host after the guest has left, in the dipole's cell, with a search for lower electronic states, in our DFT code, 2 runs (576 atoms): 37 s each on one H100.", "HSE06 single point of the defect in the dipole's cell, with a search for lower electronic states, in our DFT code, 2 runs (577 atoms): 64 to 67 s each on one H100.", "HSE06 single point of the host alone in the dipole's cell, with a search for lower electronic states, in our DFT code (576 atoms): 66 s on one H100.", "r²SCAN relaxation of carriers that the clean core traps, in the dipole's cell, with a search for lower electronic states, in our DFT code, 2 runs (576 atoms): 34 to 206 s each on one H100.", "HSE06 single point of carriers that the clean core traps, in the dipole's cell, with a search for lower electronic states, in our DFT code (576 atoms): 61 s on one H100.", "dielectric-dependent r²SCAN hybrid single point of the defect in the dipole's cell, with a search for lower electronic states, in our DFT code (577 atoms): 92 s on one H100.", "dielectric-dependent r²SCAN hybrid single point of the host alone in the dipole's cell, with a search for lower electronic states, in our DFT code (576 atoms): 89 s on one H100.", "r²SCAN relaxation of the host alone in the perfect supercell, with a search for lower electronic states, in our DFT code (576 atoms): 31 s on one H100.", "r²SCAN relaxation of the defect in the perfect supercell, with a search for lower electronic states, in our DFT code, 13 runs (577 atoms): 36 to 71 s each on one H100.", "r²SCAN relaxation of the defect in the perfect supercell, with a search for lower electronic states, in our DFT code (577 atoms): 2,319 s on 32 vCPUs (AMD EPYC 9755).", "HSE06 single point of the defect in the perfect supercell, with a search for lower electronic states, in our DFT code, 2 runs (577 atoms): 66 s each on one H100.", "HSE06 single point of the host alone in the perfect supercell, with a search for lower electronic states, in our DFT code (576 atoms): 67 s on one H100.", "dielectric-dependent r²SCAN hybrid single point of the defect in the perfect supercell, with a search for lower electronic states, in our DFT code (577 atoms): 94 s on one H100.", "dielectric-dependent r²SCAN hybrid single point of the host alone in the perfect supercell, with a search for lower electronic states, in our DFT code (576 atoms): 93 s on one H100."]}